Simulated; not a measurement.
{"formula": "Sr3SnBi3", "space_group": "Pnma", "property": "Mössbauer parameters", "of": {"nucleus": "119Sn"}, "method": {"name": "r²SCAN+rVV10", "program": "dft", "known_error": "In our tests its isomer shifts missed 27 measured ones by 0.12 mm/s on average, and its splittings were typically a quarter off, and too large for tin(II)."}, "notes": ["The parameters are for atoms at rest. Velocities are for the γ ray of 23.87 keV. The splitting has the sign of eQVzz, for the excited level's tabulated quadrupole moment Q of −132 mb (Stone, IAEA, INDC(NDS)-0833, 2021).", "The isomer shift is against CaSnO₃ or SnO₂, from the density at the nucleus by a straight line that is fitted to the measured shifts of 27 sites. How well it ranks similar crystals hasn't been tested.", "Spin–orbit coupling is left out, which can move the gradients at and beside Sn and Bi. In our tests it moved some heavy elements' by next to nothing, and Bi's in Bi₂Se₃ by over half."], "structure": {"cell": {"a": 13.41, "b": 5.212, "c": 14.752}, "sites": [["Sr", "4c", 0.0546, 0.25, 0.1113], ["Sr", "4c", 0.282, 0.25, 0.274], ["Sr", "4c", 0.3527, 0.25, 0.9881], ["Sn", "4c", 0.0584, 0.25, 0.6897], ["Bi", "4c", 0.0392, 0.25, 0.3492], ["Bi", "4c", 0.1134, 0.25, 0.8875], ["Bi", "4c", 0.2619, 0.25, 0.6074]], "relaxed_in": "r²SCAN+rVV10", "starting_structure": "a calculated one from the Alexandria database"}, "values": {"sites": {"Sn": {"isomer_shift_mm_per_s": 2.45, "quadrupole_splitting_mm_per_s": 0.69, "Vzz_1e21_V_per_m2": -8.26, "asymmetry": 0.15, "Vzz_axis": "at 61° to its shortest bond (to Bi)"}}}, "ground_state": {"method": "r²SCAN+rVV10", "program": "dft", "energy_above_hull_meV_per_atom": 31, "magnetic_order": "none"}, "notes_on_the_results": {"notes": ["By Löwdin's projections, Sn's valence shell holds 1.49 s and 2.43 p electrons, of which the p orbital along the axis of Vzz holds 0.88 electrons, and the two across it 0.77 each on average. These counts move charge from anions to cations, so they compare only between sites with like neighbours, and to about 0.03 electron. In our tests an imbalance of under 0.2 electron followed the gradient poorly. In a few test crystals an s electron was worth about +3.6 mm/s of shift, and a p electron −0.4."]}, "run_times": {"this_property": ["r²SCAN+rVV10 single point with electric field gradients, 2 runs (28 atoms): 52 s (72 k-points) and 93 s (108 k-points) on 16 vCPUs (Intel Xeon).", "r²SCAN+rVV10 single point (28 atoms, 96 k-points): 1.8 min on 16 vCPUs (Intel Xeon).", "Together these used 67 vCPU-minutes."]}}